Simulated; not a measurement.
{"formula": "HfZrO4", "space_group": "P2_1", "property": "point defect", "of": {"defect": "Zn on Zr's site"}, "method": {"name": "DD-RSH-CAM supercell at one k-point, with the atoms relaxed from where r²SCAN left them after a search in PBEsol, and corrected for its size, with r²SCAN's changes of energy in a larger supercell of 192 atoms", "program": "VASP 6.6.1, with our DFT code for the band gap and the permittivities, and pydefect 0.10.1 for the correction", "known_error": "This sort of defect wasn't checked systematically, but donors' levels deeper than 0.1 eV were 0.4 eV from measured ones on average, and anion vacancies' 0.2 eV; those tests had no larger supercell and no relaxation in the hybrid. This method failed a later check on impurities of many sorts, though it would have passed without the cases in Ge. It missed 6 of 24 measured levels, and we allowed at most a fifth. With each missed one put at a band edge, it was off by 19% of the gap on average, and a guess of mid-gap by 28%. That leaves out 82 more, which it hadn't settled or hadn't been run for. Of the 17 in hosts other than Ge it missed 3, and was off by 14%, against that guess's 25%."}, "notes": ["Charges from +2 to −2 were calculated, in a supercell of 96 atoms whose images lie 10.5 Å apart. There, at one mean-value k-point, away from Γ, VASP relaxed 52 defect structures with PBEsol, and then, with r²SCAN, the best at each charge that the defect held. A relaxation stops, often at its first step in the second functional, once it is predicted to gain under 4 meV more in the first or 8 meV in the second, and that gain is counted. One that runs out of steps may have up to 50 meV left. The size correction (after Kumagai and Oba) uses a static permittivity of 20 to 26 by axis.", "VASP then relaxed the perfect cell and six of the defect's structures in DD-RSH-CAM, on the same lattice. The perfect cell's atoms moved by up to 0.06 Å, which gained 0.19 eV, and the defect's structures were given the same moves beforehand. The valence-band top is the perfect cell's highest level, moved by r²SCAN's step from its k-point to the true top. The gap of 6.74 eV is DD-RSH-CAM's by our DFT code on r²SCAN's structure, plus the 0.06 eV by which relaxing widened it at the cell's k-point. These values leave out spin–orbit coupling, which narrows the ground state's gap by 0.03 eV. DD-RSH-CAM's share of exact exchange falls from 100% at short range to 20% at long range, which is the inverse of the crystal's electronic permittivity, and is half way between at 0.3 Å. Where a band edge is made of d levels whose shell isn't full, DD-RSH-CAM's gap can be far too wide: by 1 to 3 eV in the monoxides from MnO to NiO (Liu et al., 2020, J. Phys.: Condens. Matter 32, 015502). In our tests it is 0.7 eV too wide in TiO₂, whose shell is empty, and in LiCoO₂, whose cobalt has no moment, it is 6.5 eV where HSE06 gives 4.2.", "The remaining notes are on the crystal's structure and ground state.", "The gap in r²SCAN is typically 20 to 30% too narrow, by our tests."], "caution": "Some of these results are doubtful; see the notes after them.", "structure": {"cell": {"a": 5.051, "b": 5.078, "c": 5.267, "beta": 90.03}, "sites": [["Hf", "2a", 0.2324, 0, 0.032], ["Zr", "2a", 0.2341, 0.5011, 0.4687], ["O", "2a", 0.0367, 0.2498, 0.7327], ["O", "2a", 0.0386, 0.7501, 0.7709], ["O", "2a", 0.428, 0.1387, 0.3662], ["O", "2a", 0.4338, 0.6433, 0.133]], "relaxed_in": "r²SCAN", "starting_structure": "an ordered model of a disordered alloy, made by putting other elements into a structure from the Materials Project or the Crystallography Open Database and relaxing it with the learned potential PET-OMat"}, "values": {"stable_charges": null, "transition_levels": null}, "ground_state": {"method": "r²SCAN", "program": "our DFT code", "energy_above_hull_meV_per_atom": 19, "magnetic_order": "none"}, "notes_on_the_results": {"notes": ["With r²SCAN, VASP also relaxed the states that are stable or nearly so in a larger supercell, of 192 atoms whose images lie 14.3 Å apart, and corrected them likewise. That changed their energies by +0.04 eV at +2, +0.01 eV at +1, −0.01 eV at 0, +0.03 eV at −1 and +0.01 eV at −2. DD-RSH-CAM wasn't run in that cell, and its energies at those charges are given the same changes.", "Its levels in DD-RSH-CAM aren't settled, since not every run finished soundly.", "Counting from the valence-band top, the study from r²SCAN's energies, in HSE06's gap of 5.7 eV, has (+2/+1) at 0.29 eV; (+1/0) at 0.47 eV; (0/−2) at 1.25 eV. That puts (+2/+1) 5.41 eV, (+1/0) 5.24 eV and (0/−2) 4.46 eV below HSE06's conduction-band bottom. Not all of that study's levels are settled.", "These further numbers aren't settled. By DD-RSH-CAM's own states, at +1, 0, −1 and −2, (+1/0) lies 1.20 eV above the valence-band top, the metastable (−1/−2) lies 1.90 eV above the valence-band top and (0/−2) lies 2.08 eV above the valence-band top.", "This defect has settled charges or levels only in r²SCAN, so no other functional confirms them."]}, "run_times": {"this_property": ["Our DFT code, r²SCAN DFPT permittivity and Born charges with their ground state (12 atoms, 90 k-points, further k-points of its own for the field's response): 8 s on 16 vCPUs (AMD EPYC).", "Our DFT code, RPA@r²SCAN dielectric matrix at one q-point with its ground state (12 atoms, 4 k-points, 1,213 empty bands, 150 eV screening cutoff): 12 s on 16 vCPUs (AMD EPYC).", "Our DFT code, DD-RSH-CAM single point (12 atoms, 36 k-points): 28 s on 16 vCPUs (Intel Xeon).", "Our DFT code, DD-RSH-CAM's screened stand-in single point with band energies (12 atoms, 36 k-points, bands at 9 k-points): 82 s on 16 vCPUs (AMD EPYC).", "Our DFT code, r²SCAN single point (12 atoms, 90 k-points): 17 s on 4 vCPUs (Intel Xeon Platinum 8488C).", "Our DFT code, HSE06 single point with band energies (12 atoms, 36 k-points, bands at 9 k-points): 2.0 min on 16 vCPUs (AMD EPYC).", "Our DFT code, r²SCAN single point with band energies (12 atoms, 128 k-points, bands at 4 k-points): 21 s on 4 vCPUs (Intel Xeon).", "Our DFT code, r²SCAN DFPT Γ-point phonons, permittivity and Born charges with their ground state (12 atoms, 90 k-points, further k-points of its own for the field's response): 1.8 min on 4 vCPUs (Intel Xeon 6975P-C).", "pydefect, finite-size charge corrections, 53 runs: 2 to 5 s each on 4 vCPUs, summing to 2.2 min.", "Its runs, timed or not, include those on the perfect crystal, and the semilocal search for the defect's structures."]}}